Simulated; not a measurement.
{"formula": "CaPtIrO6", "space_group": "P-31c", "property": "magnetocrystalline anisotropy and orbital moments", "method": {"name": "r²SCAN with spin–orbit coupling, in the projected form, by second variation", "program": "dft", "known_error": "Our tests hardly cover such a crystal, and so don't give its error. r²SCAN has no unique form for spins that can tilt. On 60 random magnets with small cells, in the DFT code but with older PAW data and coarser k-meshes, the spin–orbit part in its multicollinear form, which we trust less, differed from the projected form's by a median of 21%, and had the other sign for 6. In the projected form, second variation came within 10% of self-consistent runs for 56 of the 58 of those that had both."}, "notes": ["With so heavy an element, second variation can be a third off a self-consistent result.", "With 4d and 5d ions we have set three insulators against measurements, whose sizes are uncertain by a factor of two or three. For SrRu₂O₆ and NaOsO₃ r²SCAN gave the measured easy axis, but a smaller size, by up to about five times, or fifteen with canting left out. For (NH₄)₂ReF₆, with rubidium standing in for its ammonium, it gave about twice the size that a powder's susceptibility suggests, and the other sign.", "The anisotropy is for 0 K, and includes the dipolar energy. We haven't tested the orbital moments against measurements.", "The remaining notes are on the crystal's structure and ground state.", "The magnetic orders were compared without spin–orbit coupling, which is strong on Ir, and can change which is lowest.", "r²SCAN can choose the wrong magnetic order, or give one to a crystal that really has none."], "caution": "Some of these results are doubtful; see the notes after them.", "structure": {"cell": {"a": 5.213, "c": 9.876}, "sites": [["Ca", "2b", 0, 0, 0], ["Pt", "2c", "1/3", "2/3", 0.25], ["Ir", "2d", "2/3", "1/3", 0.25], ["O", "12i", 0.0083, 0.3682, 0.6434]], "relaxed_in": "r²SCAN", "starting_structure": "a calculated one from the Alexandria database"}, "values": {"anisotropy_constant_MJ_per_m3": 28.7, "anisotropy_energy_meV_per_magnetic_atom": 21, "easy_axis": "c", "direction_is_clear_of_the_known_error": null, "orbital_moments_μB": {"spins along c": {"Pt": 0.031, "Ir": 0.026, "O": 0.02}, "spins along [1 −1 0]": {"Pt": 0.051, "Ir": 0.06, "O": 0.02}}}, "ground_state": {"method": "r²SCAN", "program": "dft", "energy_above_hull_meV_per_atom": 11, "magnetic_order": "antiferromagnetic"}, "notes_on_the_results": {"notes": ["Its anisotropy is larger than any that has been measured without f electrons, so it is probably much too high.", "In the calculated order, spins are parallel out to 5.21 Å, and opposed in all of the Ir–Ir pairs at 5.78 Å and in all at 7.79 Å. The real crystal's pattern can be another.", "These values may be far off, even in sign, since it is an insulator whose Ir has a d orbital of the minority spin that is 57% full.", "Spin–orbit coupling is added to the collinear state by second variation. In r²SCAN the spin moments within atomic spheres are Pt ±0.14, Ir ±1.01, O ±0.20 μB. Without spin–orbit coupling, and on a rough k-mesh, the gap is about 0.6 eV.", "The easy axis comes out as c. Spins at right angles to it, along [1 −1 0], cost 20.82 meV per magnetic atom more, so K = 28.70 MJ/m³, to within about 0.14 from the k-points and their smearing.", "In meV per magnetic atom, the energy along [1 −1 0] less that along c is made of +20.85 from spin–orbit coupling in second variation and −0.03 from the dipolar fields between the atoms (without a sample's shape). Half the change in each element's spin–orbit energy is Ca +0.01, Pt +0.31, Ir +17.36, O +0.23. That splits what two elements cause together equally between them, and would add up to the first part if second order were exact.", "Orbital moments are means over a site's atoms, projected on orthogonalised (Löwdin) atomic orbitals, in second variation, and positive where parallel to the atom's spin.", "The dipolar part is summed over the spin density of the run without spin–orbit coupling. It leaves out each atom's field on itself, taking an atom to be all the points that lie nearest to it.", "In its projected form, r²SCAN sees the spin density only along the direction that is being tested, so a tilt of the spins away from that direction has no exchange field.", "The finest k-mesh has 600 points, with a smearing of 0.05 eV. The directions are compared by their free energies at that smearing. The PAW data and the cutoff, of 627 eV, are the defaults of the DFT code.", "The remaining notes are on the crystal's structure and ground state.", "Without a U, the gap in r²SCAN of a compound with moments on an open d shell can be several times too narrow."]}, "run_times": {"this_property": ["r²SCAN single point (18 atoms, 75 k-points, spin-polarised): 34 s on 4 vCPUs (Intel Xeon).", "NumPy and SciPy, dipolar sum over the spin density: 18 s on 4 vCPUs (Intel Xeon).", "r²SCAN single point with force-theorem magnetic anisotropy, continued from the converged state (18 atoms, 75 k-points, 600-point k-mesh for the non-self-consistent bands, spin-polarised): 4.3 min on 4 vCPUs (Intel Xeon).", "Together these used 21 vCPU-minutes."]}}